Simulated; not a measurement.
{"formula": "WMn3B4", "space_group": "Pm", "property": "relaxed structure and formation energy", "method": {"name": "r²SCAN", "program": "dft", "known_error": "On magnetic metals in our tests, it missed measured formation enthalpies by 0.08 eV per atom and volumes by 2% on average. Its competing phases and elements may have used any of our builds. Put on one zero, their energies agreed within 0.13 meV per atom in nine of ten, but about one magnetic run in fifty ended in another state."}, "notes": ["A learned potential took the relaxation's first steps, and DFT finished it. No distortion of lower symmetry was looked for, except any that an order of spins or orbitals brings, so the crystal may be unstable against one.", "The values with spin–orbit coupling rest on a further run, with no atom moved and the spins started along c. All the others leave it out.", "The hull is built from a list of measured and predicted phases of these elements, in the same method. Most of those were relaxed by a learned potential and then loosely by DFT, which in a few left the potential's cell as it was.", "In our tests the cohesive energies of 22 transition metals missed by 0.4 eV per atom on average, and a compound carries its elements' errors in proportion.", "The states at the Fermi level are averaged over about 0.1 eV.", "A label such as Mn1 counts that element's sites, in the structure's order.", "The formation energy is relative to bcc W, antiferromagnetic δ-Mn (lower in r²SCAN than its usual form) and α-rhombohedral B.", "Our list of phases has no other structure of this formula, so none was compared.", "The relaxed crystal is itself among the listed phases, one from the Materials Project.", "r²SCAN can give a metal moments that are too large, or that the real one lacks, and can choose the wrong order."], "structure": {"cell": {"a": 4.282, "b": 2.997, "c": 5.645, "beta": 90.34}, "sites": [["W", "1a", 0, 0, 0], ["Mn", "1a", 0.2521, 0, 0.4985], ["Mn", "1b", 0.4949, 0.5, 0.1523], ["Mn", "1b", 0.7514, 0.5, 0.6476], ["B", "1a", 0.4946, 0, 0.852], ["B", "1a", 0.7574, 0, 0.3655], ["B", "1b", 0.2789, 0.5, 0.7826], ["B", "1b", 0.9787, 0.5, 0.3024]], "relaxed_in": "r²SCAN", "before_relaxation": {"source": "a calculated one from the Materials Project", "space_group": "Pm", "cell": {"a": 4.286, "b": 2.998, "c": 5.651, "beta": 90.34}, "sites": [["W", "1a", 0, 0, 0], ["Mn", "1a", 0.2525, 0, 0.4982], ["Mn", "1b", 0.4945, 0.5, 0.1516], ["Mn", "1b", 0.7512, 0.5, 0.6469], ["B", "1a", 0.4944, 0, 0.8516], ["B", "1a", 0.7574, 0, 0.3652], ["B", "1b", 0.2789, 0.5, 0.7824], ["B", "1b", 0.9785, 0.5, 0.3022]]}}, "values": {"formation_energy_eV_per_atom": -0.437, "energy_above_hull_meV_per_atom": 16, "cohesive_energy_eV_per_atom": 5.74, "band_gap_eV": 0.0, "states_at_fermi_level_per_eV_per_atom": 0.23, "unenhanced_sommerfeld_coefficient_mJ_per_K2_per_mol_of_atoms": 0.55, "density_g_per_cm3": 8.98, "volume_Å3_per_atom": 9.06, "magnetic_order": "ferromagnetic", "kind_of_order_is_decided_in_this_method": true, "net_moment_μB_per_formula_unit": 7.18, "formation_energy_with_spin_orbit_eV_per_atom": -0.431, "band_gap_with_spin_orbit_eV": 0.0, "states_at_fermi_level_with_spin_orbit_per_eV_per_atom": 0.24, "dimensions_of_bonding": 3, "is_polar": true, "nearest_neighbours_Å": {"B–B": 1.8, "Mn–B": 2.17, "W–B": 2.27}, "neighbours": {"W": "7 B (2 at 2.27, 3 at 2.28 and 2 at 2.32 Å), 8 Mn at 2.70 to 3.04 Å and 2 W at 3.00 Å", "Mn1": "7 B (4 at 2.20, 2 at 2.24 and 1 at 2.29 Å), 8 Mn at 2.68 to 3.00 Å and 2 W at 3.01 and 3.04 Å", "Mn2": "7 B at 2.22 to 2.37 Å, 6 Mn (2 at 2.68, 3 at 3.00 and 1 at 3.06 Å) and 4 W (2 at 2.73 and 2 at 2.77 Å)", "Mn3": "7 B at 2.17 to 2.38 Å, 2 W at 2.70 Å and 8 Mn at 2.74 to 3.06 Å", "B1, B3 and B4": "2 B at 1.80 to 1.81 Å (112 to 113° apart), 5 Mn at 2.17 to 2.38 Å and 2 W at 2.27 to 2.32 Å", "B2": "2 B at 1.81 Å (112° apart), 6 Mn at 2.19 to 2.29 Å and 1 W at 2.32 Å"}, "lowest_mixture_of_other_formulas": [{"formula": "MnB", "space_group": "Pnma", "share_of_atoms": 0.5, "formation_energy_eV_per_atom": -0.468, "structure_is_from": "the Materials Project"}, {"formula": "WMnB2", "space_group": "Amm2", "share_of_atoms": 0.5, "formation_energy_eV_per_atom": -0.439, "structure_is_from": "Alexandria"}], "energy_above_that_mixture_meV_per_atom": 16}, "notes_on_the_results": {"notes": ["Its electrons could fill whole bands, but these overlap the next by at least 0.72 eV."]}, "run_times": {"relaxation_and_ground_state": ["r²SCAN single point, 18 runs: from 8 s (8 atoms, 120 k-points, spin-polarised) to 2.2 min (16 atoms, 320 k-points, spin-polarised, light settings) on 4 vCPUs, summing to 16 min.", "r²SCAN single point, 15 runs (spin-polarised): from 6 s (8 atoms, 600 k-points, light settings) to 31 s (16 atoms, 300 k-points, light settings) on 16 vCPUs, summing to 3.5 min.", "r²SCAN single point, 5 runs (spin-polarised, light settings): from 3 s (8 atoms, 540 k-points) to 4 s (16 atoms, 300 k-points) on one H100 GPU, summing to 17 s.", "r²SCAN relaxation (8 atoms, 540 k-points, spin-polarised, 6 steps): 58 s on 4 vCPUs (Intel Xeon 6975P-C).", "r²SCAN relaxation, 2 runs (16 atoms, spin-polarised, 6 steps): 4 s (270 k-points) and 5 s (280 k-points) on one H100 GPU.", "r²SCAN single point with band energies (8 atoms, 1,152 k-points, bands at 781 k-points, spin-polarised): 22 s on 16 vCPUs (AMD EPYC).", "r²SCAN single point with density of states (8 atoms, 256 k-points, 2,048-point k-mesh for the density of states, spin-polarised): 19 s on 16 vCPUs (Intel Xeon).", "r²SCAN+SOC single point with density of states (8 atoms, 256 k-points, 2,048-point k-mesh for the density of states): 3.3 min on 16 vCPUs (Intel Xeon).", "Together these used 3.1 vCPU-hours and 26 s of an H100."]}}